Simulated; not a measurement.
{"formula": "CsRbGeO3", "space_group": "C2/m", "property": "electric field gradients and quadrupole couplings", "method": {"name": "r²SCAN", "program": "dft", "known_error": "In our tests on 74 crystals, 83 quadrupole couplings of various elements lay typically 10% from the measured ones, and within 25% four times in five, though small ones can be far off."}, "notes": ["The gradients are for atoms at rest. Vzz is the tensor's principal value of largest size. A coupling is the size of eQVzz/h, for the isotope's tabulated quadrupole moment Q (Stone, IAEA, INDC(NDS)-0833, 2021). A site's number counts its element's sites in the structure's order.", "The remaining notes are on the crystal's structure and ground state.", "The gap in r²SCAN is typically 20 to 30% too narrow, by our tests."], "caution": "Some of these results are doubtful; see the notes after them.", "values": {"sites": {"Cs": {"Vzz_1e21_V_per_m2": 4.03, "asymmetry": 0.38, "isotope": "133Cs", "quadrupole_coupling_size_MHz": 0.334, "highest_NQR_line_MHz": 0.071}, "Rb": {"Vzz_1e21_V_per_m2": -3.5, "asymmetry": 0.2, "Vzz_axis": "at 50° to its shortest bond (to O)", "isotope": "87Rb", "quadrupole_coupling_size_MHz": 11.3, "highest_NQR_line_MHz": 5.69}, "Ge": {"Vzz_1e21_V_per_m2": 13.7, "asymmetry": 0.87, "isotope": "73Ge", "quadrupole_coupling_size_MHz": 64.9, "highest_NQR_line_MHz": 10.1}, "O1": {"Vzz_1e21_V_per_m2": -8.06, "asymmetry": 0.92, "isotope": "17O", "quadrupole_coupling_size_MHz": 4.99, "highest_NQR_line_MHz": 1.34}, "O2": {"Vzz_1e21_V_per_m2": 9.82, "asymmetry": 0.31, "isotope": "17O", "quadrupole_coupling_size_MHz": 6.08, "highest_NQR_line_MHz": 1.79}, "O3": {"Vzz_1e21_V_per_m2": 10.0, "asymmetry": 0.21, "isotope": "17O", "quadrupole_coupling_size_MHz": 6.19, "highest_NQR_line_MHz": 1.84}}}, "structure": {"cell": {"a": 11.945, "b": 6.232, "c": 8.507, "beta": 128.42}, "sites": [["Cs", "4i", 0.1896, 0, 0.7939], ["Rb", "4i", 0.4395, 0, 0.6654], ["Ge", "4i", 0.1233, 0, 0.1872], ["O", "4g", 0, 0.2058, 0], ["O", "4i", 0.1235, 0, 0.3891], ["O", "4i", 0.2853, 0, 0.2336]], "relaxed_in": "r²SCAN", "starting_structure": "a calculated one, made by putting other elements into a structure from the Materials Project or the Crystallography Open Database and relaxing it with the learned potential PET-OMat"}, "ground_state": {"method": "r²SCAN", "program": "dft", "energy_above_hull_meV_per_atom": 2, "magnetic_order": "none"}, "notes_on_the_results": {"notes": ["Where the asymmetry is near 1, Vzz's sign and axis say little."]}, "run_times": {"this_property": ["r²SCAN single point with electric field gradients (12 atoms, 160 k-points): 22 s on 4 vCPUs (Intel Xeon)."]}}